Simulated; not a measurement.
{"formula": "Au3TaTe4", "space_group": "P-43m", "property": "effective masses", "method": {"name": "r²SCAN+rVV10 without spin–orbit coupling or phonons, as the bare bands' conductivity masses, averaged over each edge's carriers at 300 K", "program": "The DFT code and BoltzTraP2 26.3.1", "known_error": "In our tests against HSE06 with spin–orbit coupling, r²SCAN's mean masses were 8% off for the electrons of 12 semiconductors and 13% off for the holes of nine, which were mostly too light."}, "notes": ["The distance to the next band is the least at one k-point, among the states within 0.1 eV of the edge.", "Spin–orbit coupling on its heavy atoms can change the masses markedly.", "Spin–orbit coupling splits a degenerate valence top, and in our tests on nine cubic crystals made the holes' density-of-states mass 1.8 times lighter.", "Coordinates of k are in the reciprocal axes of the conventional cell.", "The remaining notes are on the crystal's structure and ground state.", "The gap in r²SCAN+rVV10 is typically 20 to 30% too narrow, by our tests."], "structure": {"cell": {"a": 6.212}, "sites": [["Au", "3c", 0, 0.5, 0.5], ["Ta", "1b", 0.5, 0.5, 0.5], ["Te", "4e", 0.2468, 0.2468, 0.2468]], "relaxed_in": "r²SCAN+rVV10", "starting_structure": "a calculated one from the Alexandria database"}, "values": {"electron_mass_mₑ": 1.4, "electron_density_of_states_mass_mₑ": 6.6, "effective_density_of_conduction_states_at_300_K_per_cm3": 4.2e+20, "conduction_bottom_at": "near k = (0.25, 0, 0)", "distance_to_the_next_conduction_band_eV": 0.13, "hole_mass_mₑ": 0.46, "hole_density_of_states_mass_mₑ": 0.92, "effective_density_of_valence_states_at_300_K_per_cm3": 2.2e+19, "valence_top_at": "R", "distance_to_the_next_valence_band_eV": 0.0}, "ground_state": {"method": "r²SCAN+rVV10", "program": "dft", "energy_above_hull_meV_per_atom": 8, "magnetic_order": "none"}, "notes_on_the_results": {"notes": ["Three bands meet at the valence top."]}, "run_times": {"this_property": ["r²SCAN+rVV10 single point with band energies, 2 runs (8 atoms, 54 k-points): 8 s (bands at 1 k-point) and 16 s (bands at 19 k-points) on 4 vCPUs (AMD EPYC).", "r²SCAN+rVV10 single point with band energies, 5 runs (8 atoms, 54 k-points): from 12 s (bands at 147 k-points) to 27 s (bands at 320 k-points) on 16 vCPUs (AMD EPYC), summing to 96 s.", "BoltzTraP2, band interpolation and Boltzmann transport (8 atoms, 9 bands, 476 irreducible k-points): 15 s on 4 vCPUs (Intel Xeon).", "Together these used 28 vCPU-minutes."]}}